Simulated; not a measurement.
{"formula": "NiIr6Ga5", "space_group": "Immm", "property": "Bader charges", "method": {"name": "r²SCAN, with Bader's analysis of the density", "program": "our DFT code", "known_error": "In our tests on over 100 crystals, our DFT code's and VASP's mean charges of an element differed by 0.01 e in the median, and by about 0.3 e at most, in perchlorates, where our DFT code's match a calculation with all the electrons."}, "notes": ["A Bader charge is not an oxidation state: in a salt it's usually smaller, and in an alloy it also counts how the atoms share the space.", "Our own script averages the atoms' charges, and gives any maximum of the density on a bond between two like atoms of a non-metal or metalloid to those atoms.", "Electrons between the atoms, as in an electride, count as an atom's unless the density has a maximum there.", "The values leave out spin–orbit coupling.", "The remaining notes are on the crystal's structure and ground state.", "r²SCAN can give a metal moments that are too large, or that the real one lacks, and can choose the wrong order."], "values": {"mean_charges_e": {"Ni": 0.41, "Ir": -0.82, "Ga": 0.91}, "mean_basin_volumes_Å3": {"Ni": 9.7, "Ir": 17.6, "Ga": 9.6}}, "structure": {"cell": {"a": 4.255, "b": 6.013, "c": 12.765}, "sites": [["Ni", "2a", 0, 0, 0], ["Ir", "4h", 0, 0.2485, 0.5], ["Ir", "8l", 0, 0.252, 0.1676], ["Ga", "2d", 0.5, 0, 0.5], ["Ga", "4i", 0, 0, 0.3328], ["Ga", "4j", 0.5, 0, 0.1625]], "relaxed_in": "r²SCAN", "starting_structure": "a calculated one from the Alexandria database"}, "ground_state": {"method": "r²SCAN", "program": "our DFT code", "energy_above_hull_meV_per_atom": 0, "magnetic_order": "ferromagnetic"}, "run_times": {"this_property": ["Our DFT code, r²SCAN single point with Bader charges (12 atoms, 576 k-points, spin-polarised): 65 s on 16 vCPUs (AMD EPYC)."]}}